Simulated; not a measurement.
{"formula": "LaAgZn", "space_group": "Imm2", "property": "optical response and colour of a metal", "method": {"name": "r²SCAN", "program": "dft", "known_error": "In our tests on 21 metals, its reflectance near 633 nm missed the measured one by 4 percentage points in the median, but by 19 to 28 in copper, TiN and AuAl₂, and in an earlier test by 38 in VN."}, "notes": ["The spectrum is that of independent particles, without local fields or spin–orbit coupling. The free electrons' damping isn't calculated, but taken as 0.1 eV. The transitions between bands are smeared by 0.1 eV, and their lifetimes, which would smooth peaks and dips, are left out.", "A reflectance is a flat surface's at normal incidence, and the colour is that of its mirror reflection in daylight. They and ε are means over polarisations. The film is free-standing and has that mean ε, and the sunlight is AM1.5G. The sphere is far smaller than the wavelength, and a value for a range is a mean over photon energy.", "r²SCAN puts the filled d bands of Ag too high, so any transitions from them begin too low, in a true metal by some tenths of an eV. r²SCAN misplaces the f levels of La, so the transitions from or to them are unreliable.", "The lowest plasmon is taken as the first energy at which ε₁ rises through zero with an ε₂ under 2, or under 5 if that zero is sharp. The strongest peak of energy loss can lie far higher. Over 8 eV ε₁ often grazes zero, so the plasmon can be many eV wide, and another zero could have counted. Its energy hasn't been tested against measurement."], "caution": "The crystal's structure or ground state is in some doubt; see the notes after the results.", "structure": {"cell": {"a": 4.729, "b": 7.4, "c": 7.979}, "sites": [["La", "2a", 0, 0, 0], ["La", "2b", 0, 0.5, 0.0676], ["Ag", "4d", 0, 0.2099, 0.3701], ["Zn", "4d", 0, 0.3071, 0.7029]], "relaxed_in": "r²SCAN", "starting_structure": "a guess, made by putting other elements into another crystal's structure, and relaxing or resizing it with learned potentials"}, "values": {"unscreened_plasma_energy_of_free_electrons_eV": 3.37, "least_unscreened_plasma_energy_over_polarisations_eV": 2.59, "polarisation_of_plasmon_and_onset": "along a", "lowest_plasmon_eV": 11.48, "interband_onset_eV": null, "reflectance_percent": {"450 nm": 53, "550 nm": 64, "633 nm": 66, "650 nm": 66}, "permittivity_at_633_nm": {"ε1": -10, "ε2": 15}, "interband_ε2": {"0.5 eV": 127, "0.75 eV": 66, "1 eV": 38, "1.25 eV": 28, "1.5 eV": 25, "2 eV": 14, "3 eV": 7.5, "5 eV": 5.0}, "plasmonic_quality_−ε1/ε2_at_633_nm": 0.71, "colour_CIELAB": {"L*": 84, "a*": -1, "b*": 10, "C*": 10}, "sunlight_absorbed_by_an_opaque_piece_percent": 33, "daylight_through_a_10_nm_film_percent": 35, "width_of_hyperbolic_range_eV": 0.0, "absorption_of_a_small_sphere_in_water_um2_per_um3": {"400 to 700 nm": 27, "700 to 1350 nm": 4.6}, "mean_interband_ε2_from_800_to_2500_nm": 50}, "ground_state": {"method": "r²SCAN", "program": "dft", "energy_above_hull_meV_per_atom": 0, "magnetic_order": "none"}, "notes_on_the_results": {"notes": ["The free electrons' plasma energy is 3.37 eV (3.9 along a, 2.6 along b and 3.5 along c). The plasmon is given for light polarised along a, where the crystal conducts best. That polarisation's ε₁ first rises through zero at 3.56 eV, but with an ε₂ of 5.4 that is too damped to count as a plasmon. The lowest zero that is sharp, or has little loss, is the plasmon at 11.48 eV. By axis, the lowest plasmons are: none under 8 eV (a zero at 3.56 eV is too damped) along a, none under 8 eV (a zero at 0.17 eV is too damped) along b and 4.66 eV (a zero at 3.67 eV is too damped) along c.", "Up to 8 eV, the mean ε₂ of the transitions between bands has a local peak of 6.6 at 5.8 eV. For light polarised along a, the ε₂ of the transitions between bands is already over 1 at 0.3 eV, the lowest energy that is looked at, so no onset is given. A clear window, in which it stays under 1 just above the plasmon, is looked for only where the plasmon lies under 5 eV.", "At 633 nm, depending on the polarisation, it reflects 61% along a, 66% along b and 70% along c, a contrast of 9 points.", "Between 0.5 and 5 eV, a small sphere of it in water absorbs with its most prominent peak at 4.56 eV, where its cross-section for each volume is 83 μm² per μm³ and ε is −2.5 + 4.5i for the polarisation that absorbs most. The sphere's plasmon needs ε₁ near −3.5 and a small ε₂.", "From 4.54 eV to 5.80 eV, ε₁ is negative for one polarisation and positive for another, and that is the widest of several such stretches. But to count as hyperbolic it has to be larger in size than ε₂ in both, and no such range is 0.05 eV wide. Within that stretch it comes nearest at 4.81 eV, where ε is 0.96 + 5.2i along a, −1.1 + 4.0i along b and 1.1 + 3.9i along c.", "The remaining notes are on the crystal's structure and ground state.", "Learned potentials relaxed some other structures of this formula and put them higher, and DFT didn't calculate them, so one may still be lower."]}, "run_times": {"this_property": ["r²SCAN single point with independent-particle optics (6 atoms, 500 k-points, 250-point k-mesh for the optics, 108 bands, k·p interpolation between the k-points): 98 s on 4 vCPUs (AMD EPYC)."]}}